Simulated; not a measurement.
{"formula": "ZrZnIn", "space_group": "Cmmm", "property": "relaxed structure and formation energy", "method": {"name": "r²SCAN", "program": "dft", "known_error": "On alloys and other crystals with few anions or none in our tests, it missed measured formation enthalpies by 0.05 eV per atom and volumes by 1.5% on average. Its competing phases and elements may have used any of our builds. Put on one zero, their energies agreed within 0.13 meV per atom in nine of ten, but about one magnetic run in fifty ended in another state."}, "notes": ["A learned potential took the relaxation's first steps, and DFT finished it. No distortion of lower symmetry was looked for, except any that an order of spins or orbitals brings, so the crystal may be unstable against one.", "In our tests the cohesive energies of 22 transition metals missed by 0.4 eV per atom on average, and a compound carries its elements' errors in proportion.", "The states at the Fermi level are averaged over about 0.1 eV.", "A label such as Zn1 counts that element's sites, in the structure's order.", "The formation energy is relative to ω-Zr (lower in r²SCAN than its usual form), hcp Zn and tetragonal In.", "Our list of phases has no other structure of this formula, so none was compared."], "structure": {"cell": {"a": 4.213, "b": 12.96, "c": 4.303}, "sites": [["Zr", "4i", 0, 0.3465, 0], ["Zn", "2a", 0, 0, 0], ["Zn", "2c", 0.5, 0, 0.5], ["In", "4j", 0, 0.1635, 0.5]], "relaxed_in": "r²SCAN", "before_relaxation": {"source": "a calculated one from the Open Quantum Materials Database", "space_group": "Cmmm", "cell": {"a": 4.232, "b": 13.042, "c": 4.328}, "sites": [["Zr", "4i", 0, 0.3458, 0], ["Zn", "2a", 0, 0, 0], ["Zn", "2c", 0.5, 0, 0.5], ["In", "4j", 0, 0.1637, 0.5]]}}, "values": {"formation_energy_eV_per_atom": -0.367, "energy_above_hull_meV_per_atom": 28, "cohesive_energy_eV_per_atom": 3.55, "band_gap_eV": 0.0, "states_at_fermi_level_per_eV_per_atom": 0.41, "unenhanced_sommerfeld_coefficient_mJ_per_K2_per_mol_of_atoms": 0.96, "density_g_per_cm3": 7.67, "volume_Å3_per_atom": 19.58, "magnetic_order": "none", "dimensions_of_bonding": 3, "is_polar": false, "nearest_neighbours_Å": {"Zr–Zn": 2.9, "Zn–In": 2.99}, "neighbours": {"Zr": "4 Zn (2 at 2.90 and 2 at 2.93 Å), 6 In (4 at 3.01 and 2 at 3.20 Å) and 2 Zr at 3.27 Å [cuboctahedron]", "Zn1": "4 Zr at 2.90 Å, 4 Zn at 3.01 Å and 4 In at 3.02 Å [cuboctahedron]", "Zn2": "4 Zr at 2.93 Å, 4 In at 2.99 Å and 4 Zn at 3.01 Å [cuboctahedron]", "In": "4 Zn (2 at 2.99 and 2 at 3.02 Å), 6 Zr (4 at 3.01 and 2 at 3.20 Å) and 2 In at 3.08 Å [cuboctahedron]"}, "lowest_mixture_of_other_formulas": [{"formula": "Zr2Zn3In3", "space_group": "Pmmm", "share_of_atoms": 0.444, "formation_energy_eV_per_atom": -0.371, "structure_is_by_analogy": true}, {"formula": "Zr2Zn2In", "space_group": "Cmmm", "share_of_atoms": 0.417, "formation_energy_eV_per_atom": -0.413, "structure_is_from": "OQMD"}, {"formula": "Zr2In3", "space_group": "P4/m", "share_of_atoms": 0.139, "formation_energy_eV_per_atom": -0.42, "structure_is_from": "Alexandria"}], "energy_above_that_mixture_meV_per_atom": 28}, "notes_on_the_results": {"notes": ["The hull is built from a list of measured and predicted phases of these elements, in the same method. Most of those were relaxed by a learned potential and then loosely by DFT, which in a few left the potential's cell as it was. Where a further search of such a phase's structure and magnetic order ended lower and lowers the hull, that result counts.", "The relaxed crystal is itself among the listed phases, one from OQMD.", "No lower state came from starting with parallel or opposed spins."]}, "run_times": {"relaxation_and_ground_state": ["The learned potential PET-MAD, first guess at the structure, which DFT may not use (6 atoms): 14 s on 4 vCPUs (AMD EPYC).", "r²SCAN single point, 11 runs: from 5 s (6 atoms, 270 k-points, light settings) to 23 s (12 atoms, 144 k-points, spin-polarised, light settings) on 4 vCPUs, summing to 2.8 min.", "r²SCAN single point (12 atoms, 144 k-points, spin-polarised, light settings): 9 s on 16 vCPUs (AMD EPYC).", "r²SCAN relaxation (6 atoms, 288 k-points, 4 steps): 4 s on 16 vCPUs (AMD EPYC).", "r²SCAN single point with band energies (6 atoms, 400 k-points, bands at 302 k-points): 13 s on 4 vCPUs (Intel Xeon 6975P-C).", "Together these used 17 vCPU-minutes."]}}